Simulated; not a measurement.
{"series": "Permittivity and gap: perovskite SrTiO₃ with n times 1 Y for Ti and 1 interstitial H, in the lowest arrangement found, stress-free", "what_changes": "the share", "about": "These values are gathered from the members' own records, and the series may have further members that aren't given here. A pair of members is compared in the methods that have both. The methods disagree on it if two put it in opposite orders, each by more than any stated margin, and it's otherwise too close to tell if one is within that margin. Signs are counted likewise. A percentage is null where the mean size is within the margin. Agreement between methods doesn't show that they're right.", "quantities": [{"quantity": "1000 over the mean static permittivity", "methods_and_checks": [{"for": ["n = 0"], "about": "DFT in VASP at 0 K, in small ordered cells, from structures that the learned potential PET-MAD proposed. Each functional has its own relaxations. A ferroelectric cell's permittivity is that of one frozen domain. So a dopant or strain that makes it more polar can lower it here, and yet raise it at room temperature, by bringing the Curie point nearer. No such permittivity has a check against measurements. Of the checks against measurements that bear on such cells, r²SCAN+rVV10 passed 2 and missed 2, as the members' records say. Undoped SrTiO₃ is slightly ferroelectric here in r²SCAN+rVV10 and PBEsol, but not in the LDA, so a change that undoes this can raise its permittivity. The real crystal isn't polar even when cold, because of its ions' quantum motion, which is left out here."}, {"for": ["n = 1 in 8 formula units, Sr₈Ti₇YHO₂₄", "n = 1 in 4 formula units, Sr₄Ti₃YHO₁₂"], "about": "DFT in VASP at 0 K, in small ordered cells, from structures that the learned potential PET-MAD proposed. Each functional has its own relaxations. A ferroelectric cell's permittivity is that of one frozen domain. So a dopant or strain that makes it more polar can lower it here, and yet raise it at room temperature, by bringing the Curie point nearer. No such permittivity has a check against measurements. Of the checks against measurements that bear on such cells, r²SCAN+rVV10 passed 2 and missed 3, as the members' records say. It missed the check of changes with doping and alloying. A doped cell is one arrangement in one shape of cell, either of which can decide the sign of a change. Undoped SrTiO₃ is slightly ferroelectric here in r²SCAN+rVV10 and PBEsol, but not in the LDA, so a change that undoes this can raise its permittivity. The real crystal isn't polar even when cold, because of its ions' quantum motion, which is left out here."}], "members": [{"member": "n = 0", "note": "By formal charges, its ions' shifts give a polarisation in µC/cm² of 8.6 in r²SCAN+rVV10, 13.5 in PBEsol and 0 in the LDA. Its own record lists a doubt.", "r²SCAN+rVV10": 1.5, "PBEsol": 3.1, "LDA": 1.5}, {"member": "n = 1 in 8 formula units, Sr₈Ti₇YHO₂₄", "note": "By formal charges, its ions' shifts give a polarisation in µC/cm² of 21.1 in r²SCAN+rVV10, 23.3 in PBEsol and 19.9 in the LDA. Its own record lists a doubt.", "r²SCAN+rVV10": 15.6, "PBEsol": 16.5, "LDA": 15.8}, {"member": "n = 1 in 4 formula units, Sr₄Ti₃YHO₁₂", "note": "By formal charges, its ions' shifts give a polarisation in µC/cm² of 15.4 in r²SCAN+rVV10, 16.5 in PBEsol and 15 in the LDA. Its own record lists a doubt.", "r²SCAN+rVV10": 18.2, "PBEsol": 18.6, "LDA": 15.5}], "agreement": {"margin": 0.4, "all methods": {"on_each_member's_sign": {"agree": 3, "disagree": 0}, "on_each_pair's_order": {"agree": 2, "disagree": 0, "too_close_to_tell": 1}}, "PBEsol against r²SCAN+rVV10": {"on_each_member's_sign": {"agree": 3, "disagree": 0}, "on_each_pair's_order": {"agree": 3, "disagree": 0}, "mean_difference": 0.967, "mean_absolute_difference_as_percent_of_the_mean_size": 8.2, "mean_absolute_difference_in_changes_between_members_as_percent_of_their_mean_size": 7.2}, "LDA against r²SCAN+rVV10": {"on_each_member's_sign": {"agree": 3, "disagree": 0}, "on_each_pair's_order": {"agree": 2, "disagree": 0, "too_close_to_tell": 1}, "mean_difference": -0.833, "mean_absolute_difference_as_percent_of_the_mean_size": 8.2, "mean_absolute_difference_in_changes_between_members_as_percent_of_their_mean_size": 17.4}}}, {"quantity": "the permittivity between fields of ±1 MV/cm along the most polarisable axis", "methods_and_checks": [{"for": ["n = 0"], "about": "DFT in VASP at 0 K, in small ordered cells, from structures that the learned potential PET-MAD proposed. Each functional has its own relaxations. Of the checks against measurements that bear on such cells, r²SCAN+rVV10 passed none and missed 1, as the members' records say."}, {"for": ["n = 1 in 8 formula units, Sr₈Ti₇YHO₂₄", "n = 1 in 4 formula units, Sr₄Ti₃YHO₁₂"], "about": "DFT in VASP at 0 K, in small ordered cells, from structures that the learned potential PET-MAD proposed. Each functional has its own relaxations. Of the checks against measurements that bear on such cells, r²SCAN+rVV10 passed none and missed 1, as the members' records say. A doped cell is one arrangement in one shape of cell, either of which can decide the sign of a change."}], "members": [{"member": "n = 0", "note": "The field switches it in r²SCAN+rVV10 and PBEsol. Its own record lists a doubt.", "r²SCAN+rVV10": 239.0, "PBEsol": 267.0, "LDA": 195.0}, {"member": "n = 1 in 8 formula units, Sr₈Ti₇YHO₂₄", "note": "Its own record lists a doubt.", "r²SCAN+rVV10": 127.0, "PBEsol": 150.0, "LDA": 106.0}, {"member": "n = 1 in 4 formula units, Sr₄Ti₃YHO₁₂", "note": "Its own record lists a doubt.", "r²SCAN+rVV10": 72.5, "PBEsol": 76.6, "LDA": 71.1}], "agreement": {"margin": 5.8, "all methods": {"on_each_member's_sign": {"agree": 3, "disagree": 0}, "on_each_pair's_order": {"agree": 3, "disagree": 0}}, "PBEsol against r²SCAN+rVV10": {"on_each_member's_sign": {"agree": 3, "disagree": 0}, "on_each_pair's_order": {"agree": 3, "disagree": 0}, "mean_difference": 18.4, "mean_absolute_difference_as_percent_of_the_mean_size": 12.6, "mean_absolute_difference_in_changes_between_members_as_percent_of_their_mean_size": 14.4}, "LDA against r²SCAN+rVV10": {"on_each_member's_sign": {"agree": 3, "disagree": 0}, "on_each_pair's_order": {"agree": 3, "disagree": 0}, "mean_difference": -22.1, "mean_absolute_difference_as_percent_of_the_mean_size": 15.1, "mean_absolute_difference_in_changes_between_members_as_percent_of_their_mean_size": 25.6}}}, {"quantity": "the gap, in eV", "methods_and_checks": [{"for": ["n = 0"], "about": "DFT in VASP at 0 K, in small ordered cells, from structures that the learned potential PET-MAD proposed. Each functional has its own relaxations, but for the hybrids and any G₀W₀, which are on the r²SCAN+rVV10 structures. Of the checks against measurements that bear on such cells, HSE06 passed 1 and missed none, as the members' records say."}, {"for": ["n = 1 in 8 formula units, Sr₈Ti₇YHO₂₄", "n = 1 in 4 formula units, Sr₄Ti₃YHO₁₂"], "about": "DFT in VASP at 0 K, in small ordered cells, from structures that the learned potential PET-MAD proposed. Each functional has its own relaxations, but for the hybrids and any G₀W₀, which are on the r²SCAN+rVV10 structures. Of the checks against measurements that bear on such cells, HSE06 passed 1 and missed none, as the members' records say. A doped cell is one arrangement in one shape of cell, either of which can decide the sign of a change."}], "members": [{"member": "n = 0", "note": "Its own record lists a doubt.", "r²SCAN+rVV10": 2.38, "PBEsol": 2.12, "LDA": 1.98, "HSE06": 3.49, "dielectric-dependent hybrid": 3.42}, {"member": "n = 1 in 8 formula units, Sr₈Ti₇YHO₂₄", "note": "Its own record lists a doubt.", "r²SCAN+rVV10": 2.53, "PBEsol": 2.19, "LDA": 2.11, "HSE06": 3.68, "dielectric-dependent hybrid": 3.84}, {"member": "n = 1 in 4 formula units, Sr₄Ti₃YHO₁₂", "note": "Its own record lists a doubt.", "r²SCAN+rVV10": 2.4, "PBEsol": 2.01, "LDA": 1.82, "HSE06": 3.55, "dielectric-dependent hybrid": 3.83}], "agreement": {"margin": 0.02, "all methods": {"on_each_member's_sign": {"agree": 3, "disagree": 0}, "on_each_pair's_order": {"agree": 1, "disagree": 1, "too_close_to_tell": 1}}, "PBEsol against r²SCAN+rVV10": {"on_each_member's_sign": {"agree": 3, "disagree": 0}, "on_each_pair's_order": {"agree": 2, "disagree": 0, "too_close_to_tell": 1}, "mean_difference": -0.33, "mean_absolute_difference_as_percent_of_the_mean_size": 13.5, "mean_absolute_difference_in_changes_between_members_as_percent_of_their_mean_size": 86.7}, "LDA against r²SCAN+rVV10": {"on_each_member's_sign": {"agree": 3, "disagree": 0}, "on_each_pair's_order": {"agree": 2, "disagree": 0, "too_close_to_tell": 1}, "mean_difference": -0.467, "mean_absolute_difference_as_percent_of_the_mean_size": 19.2, "mean_absolute_difference_in_changes_between_members_as_percent_of_their_mean_size": 120.0}, "HSE06 against r²SCAN+rVV10": {"on_each_member's_sign": {"agree": 3, "disagree": 0}, "on_each_pair's_order": {"agree": 2, "disagree": 0, "too_close_to_tell": 1}, "mean_difference": 1.14, "mean_absolute_difference_as_percent_of_the_mean_size": 46.6, "mean_absolute_difference_in_changes_between_members_as_percent_of_their_mean_size": 26.7}, "dielectric-dependent hybrid against r²SCAN+rVV10": {"on_each_member's_sign": {"agree": 3, "disagree": 0}, "on_each_pair's_order": {"agree": 1, "disagree": 0, "too_close_to_tell": 2}, "mean_difference": 1.26, "mean_absolute_difference_as_percent_of_the_mean_size": 51.7, "mean_absolute_difference_in_changes_between_members_as_percent_of_their_mean_size": 260.0}}}]}